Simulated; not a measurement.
{"formula": "Ti6MnSn2", "space_group": "P-62m", "property": "magnetic ground state among collinear orders", "method": {"name": "r²SCAN", "program": "dft", "known_error": "On metals of V to Ni other than oxides and halides in our tests, it told rightly whether a magnet has a net moment or is an antiferromagnet in 82 of 96, made strong magnets' net moments 14% too large on average, and gave moments to 13 of 22 that have no magnetic order. Its competing phases and elements may have used any of our builds. Put on one zero, their energies agreed within 0.13 meV per atom in nine of ten, but about one magnetic run in fifty ended in another state."}, "notes": ["The moments are spins alone, and a site's is that within a sphere whose radius is about 0.4 of its atom's shortest bond.", "A label such as Ti1 counts that element's sites, in the structure's order.", "The values with spin–orbit coupling rest on a further run, with no atom moved and the spins started along c. All the others leave it out.", "Plain r²SCAN's moments in the antiferromagnetic metals that we tested were about right where the measured ones are large, but 1 to 2 μB too high where those are about 2 μB or less. Plain r²SCAN also gives moments, small or large, to many metals that have no magnetic order."], "caution": "Some of these results are doubtful; see the notes after them.", "structure": {"cell": {"a": 7.591, "c": 3.183}, "sites": [["Ti", "3f", 0.3704, 0, 0], ["Ti", "3g", 0.756, 0, 0.5], ["Mn", "1a", 0, 0, 0], ["Sn", "2d", "1/3", "2/3", 0.5]], "relaxed_in": "r²SCAN", "starting_structure": "a calculated one from the Open Quantum Materials Database"}, "values": {"magnetic_order": "antiferromagnetic", "kind_of_order_is_decided_in_this_method": true, "net_moment_μB_per_formula_unit": 0.0, "site_moments_μB": {"Ti1": [0.78, -0.78, 0.29, -0.29], "Mn": [1.19, -1.19]}, "with_spin_orbit": {"sizes_of_spin_moments_μB": {"Ti": {"from": 0.0, "to": 0.78}, "Mn": 1.17}}, "without_it_on_the_same_k_points": {"sizes_of_spin_moments_μB": {"Ti": {"from": 0.0, "to": 0.78}, "Mn": 1.17}}, "list_of_orders": [{"order": "the ground state's order (spins opposed in all of the Mn–Ti1 pairs at 2.79 Å, all of the Ti1–Ti1 pairs at 3.21 Å and 2/3 at 4.15 Å)", "energy_meV_per_magnetic_atom": -9.6}, {"order": "another order (0.1 μB on Ti and 1.7 μB on Mn)", "energy_meV_per_magnetic_atom": -4.3}, {"order": "parallel spins on Mn (0.1 μB on Ti and 1.6 μB on Mn)", "energy_meV_per_magnetic_atom": 0}]}, "ground_state": {"method": "r²SCAN", "program": "dft", "energy_above_hull_meV_per_atom": 51}, "notes_on_the_results": {"notes": ["By their coarse meshes of k-points, the list's energies can be several meV off.", "Spins are opposed in all of the Mn–Ti1 pairs at 2.81 Å and in all of the Mn–Mn pairs at 3.18 Å.", "This is the lowest state found from 12 collinear starts. The list's distances and energies, per magnetic atom, are from rougher runs with fewer k-points, on the structure relaxed from parallel spins. With the two compared states relaxed and with the full k-points, this state lies 18.1 meV per magnetic atom below the state whose large Mn spins are parallel. The list leaves out further states, from +2.9 up. The atoms that count as magnetic here are 1/3 of the Ti and all of the Mn.", "In its magnetic order, a distortion strains the crystal by up to 0.5% and shifts atoms by up to 0.08 Å, which is averaged out in the structure that is given."]}}